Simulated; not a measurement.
{"formula": "Y2Mo3Si4", "space_group": "P2_1/c", "property": "Bader charges", "method": {"name": "r²SCAN, with Bader's analysis of the density", "program": "our DFT code", "known_error": "In our tests on over 100 crystals, our DFT code's and VASP's mean charges of an element differed by 0.01 e in the median, and by about 0.3 e at most, in perchlorates, where our DFT code's match a calculation with all the electrons."}, "notes": ["Sites are numbered by element in the order of the structure's list, and are given only where an element's atoms differ by 0.05 e or more.", "A Bader charge is not an oxidation state: in a salt it's usually smaller, and in an alloy it also counts how the atoms share the space.", "Our own script averages the atoms' charges, and gives any maximum of the density on a bond between two like atoms of a non-metal or metalloid to those atoms.", "Electrons between the atoms, as in an electride, count as an atom's unless the density has a maximum there.", "The remaining notes are on the crystal's structure and ground state.", "A real form can lie above another if it is made at high pressure or temperature. DFT can also misrank two forms, as r²SCAN puts rutile above anatase, and hcp Co above bcc."], "caution": "The crystal's structure or ground state is in some doubt; see the notes after the results.", "values": {"mean_charges_e": {"Y": 1.56, "Mo": 0.18, "Si": -0.92}, "charges_of_unlike_sites_e": {"Mo1": 0.24, "Mo2": 0.15, "Si1": -0.84, "Si2": -0.99}, "mean_basin_volumes_Å3": {"Y": 14.2, "Mo": 16.9, "Si": 18.0}}, "structure": {"cell": {"a": 6.849, "b": 6.913, "c": 6.736, "beta": 108.86}, "sites": [["Y", "4e", 0.3087, 0.17, 0.4373], ["Mo", "2a", 0, 0, 0], ["Mo", "4e", 0.2497, 0.6624, 0.2512], ["Si", "4e", 0.0056, 0.6313, 0.8726], ["Si", "4e", 0.4093, 0.5454, 0.6307]], "relaxed_in": "r²SCAN", "starting_structure": "a calculated one from the Materials Project"}, "ground_state": {"method": "r²SCAN", "program": "our DFT code", "energy_above_hull_meV_per_atom": 7, "magnetic_order": "none"}, "notes_on_the_results": {"notes": ["The remaining notes are on the crystal's structure and ground state.", "The crystal lies 7 meV per atom above another structure of this formula, one built by analogy with a form of Lu₂Mo₃Si₄, in space group Pnma."]}, "run_times": {"this_property": ["Our DFT code, r²SCAN single point with Bader charges (18 atoms, 336 k-points): 16 s on 16 vCPUs (AMD EPYC)."]}}